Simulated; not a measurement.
{"formula": "Cs2OsBr5Cl", "space_group": "I4mm", "property": "lattice thermal conductivity", "of": {"temperature_K": 300}, "method": {"name": "harmonic phonons by finite displacements in r²SCAN+rVV10", "program": "The DFT code for the forces and phonopy 4.13 for the interpolation, with our own scripts for the force constants and sums"}, "notes": ["Wavevectors q are in the reciprocal axes of the conventional cell.", "The values leave out spin–orbit coupling.", "The remaining notes are on the crystal's structure and ground state.", "The ground state's two gaps alone don't show whether spin–orbit coupling has inverted the bands.", "Without a U, the gap in r²SCAN+rVV10 of a compound with moments on an open d shell can be several times too narrow.", "With spin–orbit coupling a gap in r²SCAN+rVV10 is usually too narrow, unless the bands are inverted, so it needn't be nearer the real one than the gap without.", "The magnetic orders were compared without spin–orbit coupling, which is strong on Os, and can change which is lowest.", "r²SCAN+rVV10 can choose the wrong magnetic order, or give one to a crystal that really has none."], "caution": "Some of these results are doubtful; see the notes after them.", "values": {"conductivity_W_per_m_K": null}, "structure": {"cell": {"a": 7.55, "c": 10.267}, "sites": [["Cs", "4b", 0, 0.5, 0], ["Os", "2a", 0, 0, 0.2504], ["Br", "2a", 0, 0, 0.01], ["Br", "8c", 0.2355, 0.2355, 0.2501], ["Cl", "2a", 0, 0, 0.4764]], "relaxed_in": "r²SCAN+rVV10", "starting_structure": "a calculated one from the Alexandria database"}, "ground_state": {"method": "r²SCAN+rVV10", "program": "dft", "energy_above_hull_meV_per_atom": 1, "magnetic_order": "antiferromagnetic"}, "notes_on_the_results": {"notes": ["No conductivity was calculated, since the Boltzmann equation needs every phonon to be real.", "Harmonic force constants are symmetric, but those from this crystal's frozen waves depart from that by up to 1.2 eV/Å², where under 0.01 is usual. So the waves' forces are unsound, perhaps because the electrons didn't keep one state as the atoms moved, and they don't show whether the crystal would distort. None of the spectrum's numbers counts as a value.", "There are imaginary modes at 1 of the 4 wavevectors that were calculated. The lowest calculated mode is 128i cm⁻¹ at q = (1/2, 0, 1/2). It has 60% of its kinetic energy on Cl, 27% on Br and 12% on Cs, and moves the atoms mostly perpendicular to c. Cl moves furthest.", "The remaining notes are on the crystal's structure and ground state.", "By the formula's charges, its Os has four 5d electrons, and in an octahedron spin–orbit coupling usually leaves such an ion with no moment (J = 0). So the real crystal may well have no moments on Os, and no order of them. In our tests K₂OsBr₆ and Ba₂YIrO₆ kept their moments even with the coupling, though both are really non-magnetic (Warzanowski et al., doi:10.1103/PhysRevB.108.125120, 2023; and Hammerath et al., arXiv:1707.06027, 2017)."], "on_the_method": {"known_error": "This calculation's forces are unsound, so the errors that the method had in our tests don't apply to it."}}, "run_times": {"this_property": ["r²SCAN+rVV10 single point, 44 runs (spin-polarised): from 45 s (18 atoms, 108 k-points) to 14 min (36 atoms, 54 k-points) on 16 vCPUs, summing to 3.5 h.", "PBEsol+U single point, 4 runs (18 atoms, spin-polarised): from 12 s (8 k-points, light settings) to 45 s (3×3×3 k-mesh) on 4 vCPUs (Intel Xeon), summing to 93 s.", "PBEsol+U single point (18 atoms, 64 k-points, spin-polarised): 36 s on 16 vCPUs (Intel Xeon).", "PBEsol+U search for the lowest filling of the orbitals, 2 runs (18 atoms, 4 k-points, spin-polarised, light settings): 13 s to 4.0 min each on 4 vCPUs (Intel Xeon).", "PBEsol+U relaxation, 3 runs (18 atoms, spin-polarised): from 15 s (36 k-points, 6 steps) to 32 s (36 k-points, 4 steps) on 16 vCPUs, summing to 78 s.", "PBEsol+U single point with band energies, 2 runs (18 atoms, 72 k-points, spin-polarised): 30 s (bands at 98 k-points) and 38 s (bands at 50 k-points) on 16 vCPUs.", "PBEsol+U DFPT permittivity and Born charges with their ground state (18 atoms, 36 k-points, 144-point k-mesh for the field's response in a reduced basis, spin-polarised): 3.1 min on 16 vCPUs (AMD EPYC).", "phonopy, phonon spectrum and thermal properties from given force constants (9 atoms): 2 s on 4 vCPUs (AMD EPYC).", "phonopy, phonon density of states from given force constants (9 atoms): 2 s on 4 vCPUs (Intel Xeon).", "Together these used 58 vCPU-hours."]}}